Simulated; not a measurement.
{"title": "Selective deposition: binding and first reactions of EtI [iodoethane] on amorphous HfO₂ with 6.7 OH per nm²", "notation": "A star marks what is bound to the surface.", "series": [{"series": "Selective deposition: EtI [iodoethane] on each surface", "what_changes": "the surface"}, {"series": "Selective deposition: each inhibitor on amorphous HfO₂ with 6.7 OH per nm²", "what_changes": "the inhibitor"}], "method": {"slab": "The slab was cut from a glass that the learned potential PET-MAD-S 1.6 quenched from the melt, and that r²SCAN+rVV10 relaxed to zero stress. Its lower part is held, and carries three split water molecules. That potential placed the water, and annealed the slab, and r²SCAN+rVV10 then chose among several forms. For this record DFT relaxed all but the 49 held atoms of the slab's 105 (Hf₂₈H₁₄O₆₃), in a periodic cell of 11.05 by 10.82 Å at 92° (1.19 nm²) that is 32.5 Å high.", "dft": "Plane-wave PAW DFT, with a cutoff of 540 eV (around which the plane waves fade out), the Γ point alone, Gaussian smearing of 0.01 eV and a dipole correction. Each gas is one molecule in a box, at the same cutoff. Structures were converged on r²SCAN+rVV10's own forces, to 0.03 eV/Å unless a doubt says otherwise, by our optimiser, in which a learned potential only chooses the next point. Each energy is then a single point with a search for lower electronic states, magnetic ones included. The values in HSE06-D3(BJ), optB88-vdW, rev-vdW-DF2 and ωB97M-V are such single points on r²SCAN+rVV10's structures, and not those methods' own minima or saddles.", "search_for_poses": "Poses of the whole molecule were proposed by the learned potential PET-MAD-S 1.6.0 and another learned potential, from 240 starts and by brief heating. DFT relaxed 7 of the lowest. The bound state is the lowest that stayed whole, of those and of the reactions' own starts, and a lower one may exist.", "search_for_reactions": "The sorts of reaction were chosen by rule, from the molecule's groups and the face's sites. Each was searched with the potential PET-MAD (PET-MAD-S 1.6, learned from r²SCAN without spin), with D3(BJ) added, from many docked starts at a few sites of each kind and from the lowest poses, by climbing from half-made bonds and by driving them. A second search with a learned potential proposed further paths. DFT followed the likeliest paths of the likeliest sorts, going by their tops and by how firmly their products are held. A product is its own path's, and a lower one may lie at another site. A saddle has a negative curvature in DFT, and was followed down on both sides. No barrier was searched for between the gas, the bound state and a path's own start. A lower path, or another reaction altogether, may exist.", "warnings": "The optimiser's points go through the program's interface for dynamics, which can warn of a trajectory's energy whenever the search jumps to an unrelated structure. A real change of electronic state at a given structure shows against its single point, and is then listed as a doubt.", "states": "All of these are r²SCAN+rVV10's, unless a key names another method. An atom's number is its place in the cell, and a bonded neighbour is any atom within about 1.3 times the sum of the covalent radii, which at a saddle can be a mere contact. Energies count from the surface before the step, with any arriving gas far away. An imaginary wavenumber is from DFT's curvature along a direction that the optimiser's model gave, so its size is a lower limit. A slab's gap and edges are those of the whole thin slab at its k-points, surface states and underside included, so they aren't the material's own. Where a molecule has no bound empty level, its LUMO is a state of its box. The dipole is the whole cell's, and is positive where its positive end is on top. Lists of vibrations hold the other atoms still, and so can give a smaller imaginary one. Positions are those of the molecule and the atoms that hold it, with the vacuum along +z."}, "known_errors": ["This method's transition states missed our check against measurements: r²SCAN+rVV10 put 18 of 19, mostly of small molecules on silicon and metals, lower against the gas than experiments do, and was off by 0.38 eV on average (76% of their mean size, or 3.7 decades in a rate at 250 °C), and rev-vdW-DF2 by 0.30 eV (59%). A second check judged r²SCAN+rVV10's mean errors by pass marks that we fixed beforehand. Its measurements are mostly of small molecules, and its desorptions mostly of weakly bound ones, near 200 K. The 55 free-energy barriers to desorption from metals were 22% off, mostly too high, which passes, but is no better than guessing one value for all (rev-vdW-DF2 was 30% off, mostly too low, and misses). Without Au and Ag r²SCAN+rVV10's error is 32%, which would miss. The 31 on bare oxides and graphite were 18% off, which passes (rev-vdW-DF2 was 29% off, and misses). The 20 prefactors of desorption were 1.5 decades off, mostly too high, which only just passes, but is no better than guessing one value for all. The 16 free-energy barriers to a first reaction on metals were 26% off, mostly too low, which misses (rev-vdW-DF2 was 26% off, mostly too low, and misses). The 14 free-energy barriers to a layer's decomposition on metals were 51% off, mostly too high, which misses, and is no better than guessing one value for all (rev-vdW-DF2 was 50% off, and misses). The worst was four times too high, in a perfect layer that left its fragments no free site, and 3 more layers gave no value. The 10 chances that a precursor reacts at a collision were 4.2 decades off, too high in 8, which misses, and is no better than guessing one value for all (rev-vdW-DF2 was 4.0 decades off, too high in 8, and misses). About half of those references are our estimates from the dose that saturates a face, whereas the calculation is for its best site. The 12 chances that H₂ or CH₄ reacts at a collision with a metal were 1.6 decades off, too high in 12, which passes (rev-vdW-DF2 was 1.0 decades off, too high in 10, and passes). The 43 full layers' densities were 27% off, which misses. On metals the outcome was right for 42 of 43 molecules that react on heating, and 18 of 27 that leave whole, which misses. Another 5 of its slowest cases hadn't ended. No rate was checked for a precursor of Mo, Ru or Hf, on a native oxide, or for any precursor on a layer.", "In r²SCAN+rVV10, 39 bound states moved by 0.02 eV on average (1% of the binding), and by 0.2 eV at most. The tops of 34 fastest reactions moved by 0.11 eV (11% of the barrier): four were lower by 0.1 to 0.5 eV, and three were higher, the worst by 0.8 and 1.2 eV. Once a slower reaction's top fell by 0.5 eV, which made it the fastest. Both searches share their potentials and their rules for sites, so they can miss the same path.", "Outside the rates, energies are electronic ones, extrapolated to no smearing, with no zero-point, thermal or entropy terms and no spin–orbit coupling. They hold for this slab and coverage, and the slab's size wasn't varied for this case.", "The face is one ideal slab, without steps, defects or impurities other than any that its description names, and it carries one such molecule in each cell.", "These are calculated steps on ideal slabs, and no forecast of whether or where a film grows, even where the methods agree. A rule that we built on such steps called 22 of 50 published cases of selective deposition rightly (44%), where always saying “no selectivity” gets 25."], "doubts": ["This is one patch of 1.2 nm² of one glass, whose sites differ from each other and from other patches'."], "binding": {"value": {"quantity": "adsorption energy, which is negative where it binds. With its sign turned it's the barrier to desorption, if none lies in the way of adsorption", "eV": {"r²SCAN+rVV10": -0.84, "HSE06-D3(BJ)": -1.02, "optB88-vdW": -0.89, "rev-vdW-DF2": -0.71, "ωB97M-V": -0.92}, "agreement": "The slab's 5 methods with dispersion agree on the sign, and span 0.31 eV, or 37% of r²SCAN+rVV10's value."}, "relaxed_poses_above_the_lowest_in_r²SCAN+rVV10_eV": "0.00, 0.01, 0.01, 0.02, 0.03, 0.04, 0.10. These are the relaxations' own energies, before any search for a lower magnetic state.", "held_by": "1 bond between its I and the face's Hf", "shortest_distances_Å": {"its I to the face's Hf": 3.53}, "states": {"the surface alone": {"bonded_neighbours_Å": {"Hf60": "O63 2.06, O50 2.10, O53 2.11, O41 2.12, O75 2.13, O76 2.14, O57 2.23", "Hf73": "O59 1.95, O63 2.05, O76 2.08, O77 2.09, O66 2.20, O67 2.23"}, "bader_charges_e": {"Hf60": 2.67, "Hf73": 2.67}, "gap_eV": {"r²SCAN+rVV10": 4.29, "HSE06-D3(BJ)": 5.31}, "band_edges_from_the_vacuum_eV": {"r²SCAN+rVV10": {"highest_filled": -5.69, "lowest_empty": -1.4}, "HSE06-D3(BJ)": {"highest_filled": -6.39, "lowest_empty": -1.07}}, "dipole_e_Å": 0.45}, "the free molecule": {"bonded_neighbours_Å": {"I108": "C107 2.17"}, "bader_charges_e": {"I108": -0.05}, "homo_lumo_gap_eV": {"r²SCAN+rVV10": 4.81, "HSE06-D3(BJ)": 5.56}}, "the bound molecule": {"bonded_neighbours_Å": {"Hf60": "O63 2.05, O50 2.10, O53 2.11, O41 2.12, O76 2.13, O75 2.13, O57 2.24", "Hf73": "O59 1.97, O63 2.06, O76 2.08, O77 2.10, O66 2.19, O67 2.26, I108 3.53", "I108": "C107 2.18, Hf73 3.53"}, "bader_charges_e": {"Hf60": 2.67, "Hf73": 2.67, "I108": -0.06, "sum over the atoms from the gas": 0.03}, "gap_eV": {"r²SCAN+rVV10": 3.79, "HSE06-D3(BJ)": 4.89}, "dipole_e_Å": 0.54}}, "vibrations": {"method": "r²SCAN+rVV10, harmonic, with imaginary wavenumbers written as negative", "moving_atoms": "C2H5I", "zero_point_energy_less_the_reactants_eV": 0.02, "wavenumbers_per_cm": [3153, 3110, 3088, 3072, 3011, 1483, 1467, 1455, 1396, 1254, 1232, 1070, 1007, 962, 743, 486, 265, 251, 139, 78, 52, 40, 26, 24]}, "positions_Å": "O41 -1.36 10.97 12.24; O50 0.69 12.30 12.34; O53 -0.37 13.97 14.22; O57 0.46 9.90 13.73; O59 -4.36 10.46 13.52; Hf60 -0.56 11.88 13.97; O63 -2.49 12.52 14.18; O66 -4.77 12.70 15.12; O67 -3.10 8.76 14.84; Hf73 -3.42 10.97 15.17; O75 1.25 12.04 15.09; O76 -1.40 10.51 15.37; O77 -4.84 10.66 16.68; C106 -1.06 10.26 18.72; C107 -0.45 11.53 18.17; I108 -1.98 13.01 17.66; H109 -0.26 9.54 18.89; H110 -1.75 9.81 18.01; H111 -1.58 10.43 19.66; H112 0.06 11.38 17.22; H113 0.19 12.05 18.87"}, "reactions": [{"sort": "scission of its C–I bond", "equation": "EtI → I* + C₂H₅*", "reacting_bonds": {"where_the_path's_search_began": "with the molecule's C brought to an OH bonded to one Hf, and its I to a Hf atom bonded to six O", "bonds_to_form": ["C107–O100", "I108–Hf73"], "bonds_to_break": ["C107–I108"]}, "outcome": "One saddle was found on the path.", "values": [{"quantity": "barrier, from the bound molecule to the highest saddle", "eV": {"r²SCAN+rVV10": 1.06, "HSE06-D3(BJ)": 1.27, "optB88-vdW": 1.11, "rev-vdW-DF2": 1.1, "ωB97M-V": 1.32}, "agreement": "The slab's 5 methods with dispersion span 0.26 eV, or 25% of r²SCAN+rVV10's value."}, {"quantity": "energy of the highest saddle, from the reactants apart", "eV": {"r²SCAN+rVV10": 0.23, "HSE06-D3(BJ)": 0.24, "optB88-vdW": 0.22, "rev-vdW-DF2": 0.39, "ωB97M-V": 0.4}, "agreement": "The slab's 5 methods with dispersion agree on the sign, and span 0.18 eV, or 78% of r²SCAN+rVV10's value."}, {"quantity": "reaction energy with all the products on the surface, from the reactants apart", "eV": {"r²SCAN+rVV10": -1.41, "HSE06-D3(BJ)": -1.61, "optB88-vdW": -1.27, "rev-vdW-DF2": -1.14, "ωB97M-V": -1.46}, "agreement": "The slab's 5 methods with dispersion agree on the sign, and span 0.47 eV, or 33% of r²SCAN+rVV10's value."}], "states": [{"state": "the path's start", "is": "a minimum", "energy_eV": -0.81, "lengths_Å": {"C107–O100": 5.46, "I108–Hf73": 3.57, "C107–I108": 2.18}, "bonded_neighbours_Å": {"Hf73": "O59 1.97, O63 2.06, O76 2.08, O77 2.10, O66 2.19, O67 2.26, I108 3.57", "O100": "H101 0.97, Hf71 2.00", "C107": "H112 1.09, H113 1.09, C106 1.51, I108 2.18", "I108": "C107 2.18, Hf73 3.57"}, "bader_charges_e": {"Hf73": 2.67, "O100": -1.28, "C107": -0.12, "I108": -0.06, "sum over the atoms from the gas": 0.03}, "gap_eV": {"r²SCAN+rVV10": 3.8, "HSE06-D3(BJ)": 4.89}, "dipole_e_Å": 0.57}, {"state": "the saddle", "is": "a saddle", "energy_eV": 0.23, "lengths_Å": {"C107–O100": 2.12, "I108–Hf73": 3.19, "C107–I108": 2.8}, "angles_deg": {"I108–C107–O100": 152, "C107–I108–Hf73": 71}, "imaginary_wavenumber_per_cm": 367, "bonded_neighbours_Å": {"Hf73": "O59 1.98, O63 2.05, O76 2.08, O77 2.14, O66 2.19, O67 2.35, I108 3.19", "O100": "H101 0.98, Hf71 2.06", "C107": "H113 1.07, H112 1.07, C106 1.48", "I108": "Hf73 3.19"}, "bader_charges_e": {"Hf73": 2.67, "O100": -1.22, "C107": 0.09, "I108": -0.53, "sum over the atoms from the gas": -0.07}, "gap_eV": {"r²SCAN+rVV10": 3.13, "HSE06-D3(BJ)": 3.96}, "dipole_e_Å": 0.48}, {"state": "the path's end", "is": "a minimum", "energy_eV": -1.41, "lengths_Å": {"C107–O100": 1.45, "I108–Hf73": 3.12, "C107–I108": 4.97}, "bonded_neighbours_Å": {"Hf73": "O59 2.01, O63 2.06, O76 2.07, O77 2.13, O66 2.20, O67 2.42, I108 3.12", "O100": "H101 1.04, C107 1.45, Hf71 2.18", "C107": "H113 1.09, H112 1.09, O100 1.45, C106 1.51", "I108": "Hf73 3.12"}, "bader_charges_e": {"Hf73": 2.67, "O100": -1.24, "C107": 0.5, "I108": -0.74, "sum over the atoms from the gas": -0.13}, "gap_eV": {"r²SCAN+rVV10": 3.8, "HSE06-D3(BJ)": 4.55}, "dipole_e_Å": 0.39}], "vibrations_at_its_top": {"method": "r²SCAN+rVV10, harmonic, with imaginary wavenumbers written as negative", "moving_atoms": "C2H6IO", "zero_point_energy_less_the_reactants_eV": -0.01, "wavenumbers_per_cm": [3476, 3347, 3219, 3137, 3097, 3029, 1485, 1460, 1453, 1369, 1208, 1082, 1035, 981, 930, 884, 833, 715, 494, 306, 245, 212, 179, 116, 99, 82, 49, 41, 34, -362]}, "positions_Å": {"the saddle": "O59 7.00 -0.36 13.55; O63 8.85 1.74 14.26; O66 6.55 1.93 15.09; O67 8.21 -2.10 14.91; Hf71 7.80 -4.16 15.37; Hf73 7.89 0.20 15.23; O76 9.90 -0.32 15.31; O77 6.22 -0.19 16.50; O100 7.34 -3.46 17.25; H101 6.65 -3.90 17.80; C106 9.15 -2.31 19.13; C107 8.23 -1.75 18.12; I108 8.76 1.01 18.19; H109 8.88 -2.01 20.15; H110 10.18 -2.01 18.93; H111 9.10 -3.40 19.06; H112 7.24 -1.42 18.36; H113 8.57 -1.64 17.11", "the path's end": "O59 7.01 -0.36 13.57; O63 8.84 1.73 14.17; O66 6.50 1.91 15.00; O67 8.20 -2.13 14.94; Hf71 7.81 -4.19 15.30; Hf73 7.92 0.25 15.26; O76 9.90 -0.32 15.33; O77 6.31 -0.10 16.61; O100 7.24 -3.59 17.32; H101 6.54 -4.18 17.81; C106 8.98 -3.65 19.03; C107 8.01 -2.79 18.24; I108 8.77 2.09 17.63; H109 8.44 -4.38 19.64; H110 9.57 -3.02 19.70; H111 9.65 -4.17 18.36; H112 7.31 -2.26 18.89; H113 8.54 -2.04 17.65"}}, {"sort": "exchange of its I with the face's O–H", "equation": "O–H* + EtI → O–C₂H₅* + HI", "reacting_bonds": {"where_the_path's_search_began": "at an OH bonded to one Hf, with the proton of a neighbour, an OH bonded to one Hf", "bonds_to_form": ["H101–I108", "C107–O103"], "bonds_to_break": ["O100–H101", "C107–I108"], "pairs_that_the_search_drew_together": ["H104–O100"], "bonds_free_to_break_or_stay": ["O103–H104"]}, "outcome": "Three saddles were found on the path.", "doubts": ["Some of these results are doubtful; see the notes after them."], "values": [{"quantity": "barrier, from the bound molecule to the highest saddle", "eV": {"r²SCAN+rVV10": 1.05, "HSE06-D3(BJ)": 1.26, "optB88-vdW": 1.08, "rev-vdW-DF2": 1.1, "ωB97M-V": 1.26}, "agreement": "The slab's 5 methods with dispersion span 0.21 eV, or 20% of r²SCAN+rVV10's value."}, {"quantity": "energy of the highest saddle, from the reactants apart", "eV": {"r²SCAN+rVV10": 0.21, "HSE06-D3(BJ)": 0.24, "optB88-vdW": 0.18, "rev-vdW-DF2": 0.39, "ωB97M-V": 0.34}, "agreement": "The slab's 5 methods with dispersion agree on the sign, and span 0.21 eV, or 100% of r²SCAN+rVV10's value."}, {"quantity": "largest rise to a saddle on the path itself, between the two states that give it in r²SCAN+rVV10", "definition": "The energy of saddle 3 less that of intermediate 1. It's the path's largest rise from a minimum to a later saddle.", "eV": {"r²SCAN+rVV10": 1.29, "HSE06-D3(BJ)": 1.36, "optB88-vdW": 1.05, "rev-vdW-DF2": 1.07, "ωB97M-V": 1.32}, "agreement": "The slab's 5 methods with dispersion span 0.31 eV, or 24% of r²SCAN+rVV10's value."}, {"quantity": "reaction energy with all the products on the surface, from the reactants apart", "eV": {"r²SCAN+rVV10": -0.16, "HSE06-D3(BJ)": -0.28, "optB88-vdW": -0.22, "rev-vdW-DF2": -0.11, "ωB97M-V": -0.11}, "agreement": "The slab's 5 methods with dispersion agree on the sign, and span 0.17 eV, or 106% of r²SCAN+rVV10's value."}, {"quantity": "reaction energy with the by-product in the gas, from the reactants apart", "eV": {"r²SCAN+rVV10": 0.3, "HSE06-D3(BJ)": 0.29, "optB88-vdW": 0.26, "rev-vdW-DF2": 0.29, "ωB97M-V": 0.28}, "agreement": "The slab's 5 methods with dispersion agree on the sign, and span 0.04 eV, or 13% of r²SCAN+rVV10's value."}, {"quantity": "desorption energy of the by-product, which includes the surface's relaxation afterwards, with no barrier searched for", "eV": {"r²SCAN+rVV10": 0.46, "HSE06-D3(BJ)": 0.57, "optB88-vdW": 0.47, "rev-vdW-DF2": 0.4, "ωB97M-V": 0.39}, "agreement": "The slab's 5 methods with dispersion agree on the sign, and span 0.18 eV, or 39% of r²SCAN+rVV10's value."}], "notes": ["Where two minima follow each other on the path, the saddle between them wasn't located. They can differ in conformation or in bonding."], "states": [{"state": "saddle 1", "is": "a saddle", "energy_eV": 0.21, "lengths_Å": {"H101–I108": 5.16, "C107–O103": 2.12, "O100–H101": 0.96, "C107–I108": 2.83, "H104–O100": 1.88, "O103–H104": 0.98}, "angles_deg": {"O100–H101–I108": 142, "C107–I108–H101": 121, "I108–C107–O103": 158, "H104–O103–C107": 94}, "imaginary_wavenumber_per_cm": 392, "bonded_neighbours_Å": {"O100": "H101 0.96, Hf71 2.04", "H101": "O100 0.96", "O103": "H104 0.98, Hf55 2.10", "H104": "O103 0.98", "C107": "H113 1.07, H112 1.08, C106 1.48", "I108": "Hf73 3.32"}, "bader_charges_e": {"O100": -1.26, "H101": 0.56, "O103": -1.19, "H104": 0.61, "C107": 0.08, "I108": -0.55}, "gap_eV": {"r²SCAN+rVV10": 3.26, "HSE06-D3(BJ)": 3.99}, "dipole_e_Å": 0.45, "other_bonds_since_the_reactants": "Hf73–I108 formed"}, {"state": "the path's end", "is": "a minimum", "energy_eV": -0.16, "lengths_Å": {"H101–I108": 1.67, "C107–O103": 1.41, "O100–H101": 3.5, "C107–I108": 4.46, "H104–O100": 0.97, "O103–H104": 2.19}, "bonded_neighbours_Å": {"O100": "H104 0.97, Hf71 2.00", "H101": "I108 1.67", "O103": "C107 1.41, Hf55 2.01", "H104": "O100 0.97", "C107": "H112 1.10, H113 1.10, O103 1.41, C106 1.52", "I108": "H101 1.67"}, "bader_charges_e": {"O100": -1.27, "H101": 0.12, "O103": -1.24, "H104": 0.59, "C107": 0.6, "I108": -0.17}, "gap_eV": {"r²SCAN+rVV10": 4.29, "HSE06-D3(BJ)": 5.38}, "dipole_e_Å": 0.2}, {"state": "the surface after the step", "is": "a minimum", "lengths_Å": {"C107–O103": 1.4, "H104–O100": 0.97, "O103–H104": 2.18}, "bonded_neighbours_Å": {"O100": "H104 0.97, Hf71 2.01", "O103": "C107 1.40, Hf55 2.02", "H104": "O100 0.97", "C107": "H112 1.10, H113 1.10, O103 1.40, C106 1.52"}, "bader_charges_e": {"O100": -1.27, "O103": -1.24, "H104": 0.59, "C107": 0.61}, "gap_eV": {"r²SCAN+rVV10": 4.28, "HSE06-D3(BJ)": 5.35}, "band_edges_from_the_vacuum_eV": {"r²SCAN+rVV10": {"highest_filled": -5.7, "lowest_empty": -1.41}, "HSE06-D3(BJ)": {"highest_filled": -6.4, "lowest_empty": -1.05}}, "dipole_e_Å": 0.44}], "notes_on_the_results": {"doubts": ["At saddle 3 none of the step's own bonds is clearly forming or breaking: each is either well beyond a bond's length or little changed by the unstable mode, in which H101 moves most. So it's either a very loose saddle or that of another motion on the way, such as a group's turning. Values that rest on it are this path's, and a better path may lie lower."]}}], "rates": {"about": "Rates are by transition-state theory, from each named method's energies on r²SCAN+rVV10's structures, with a value for each temperature. The spread is the range of the methods' logarithms. rev-vdW-DF2 and optB88-vdW are close kin, so their agreement shows little. Gases are ideal, with their translation, rigid rotation, symmetry number and spin. Calculated vibrations are r²SCAN+rVV10's harmonic ones, of the whole molecule and of the surface's light atoms that it engages. A small imaginary one counts as real, and any under 50 cm⁻¹ is raised to that. Estimated vibrations come from a rule of ours, which turns a gas's rigid motions into soft vibrations and is fitted to calculated ones, so their prefactors are only typical ones. On 919 calculated states, most of them outside that fit, it misses the free energy's thermal part by 12% on average (about 13-fold in a rate at 280 °C), and by far more with bulky ligands, so it's shifted to match a like calculated state where there is one. Every site is taken to cover 0.2 nm², to match the calculated one, to ignore its neighbours and to trap each molecule that strikes it while it's empty. Desorption follows from that by detailed balance. “At once” marks a constant over kT/h, about 10¹³ s⁻¹, where this theory fails and no spread is given. A reaction's rate is how fast an unreacted site is converted for good, if that were its only reaction. A product can fall back until its by-product leaves, or until a further step uses it up, which is assumed to take a second. Only the time that a site spends unreacted is counted, so a rate can exceed that step's. The rate includes the wait for a molecule, so it can't exceed the collisions, and methods that all reach that limit may still differ on the barrier. Tunnelling, other conformers and a weakly bound molecule's free gliding are left out, so the spread isn't the whole error. These are single steps on an ideal face, and not rates of growth.", "celsius": [150, 250, 350, 450], "gas_pressure_Pa": 10, "log10_collisions_with_a_site_per_second": [4.3, 4.3, 4.2, 4.2], "the_whole_molecule": {"vibrations": "calculated", "entropy_of_adsorption_J_per_mol_K_at_250_C_and_1_bar": -157, "desorption": {"log10_prefactor_per_second_at_250_C": 16.2, "arrhenius_activation_energy_eV_at_250_C": {"r²SCAN+rVV10": 0.73, "rev-vdW-DF2": 0.6, "optB88-vdW": 0.78, "HSE06-D3(BJ)": 0.92, "ωB97M-V": 0.81}, "log10_rate_constant_per_second": {"r²SCAN+rVV10": [7.5, 9.2, 10.3, 11.1], "rev-vdW-DF2": [9.1, 10.5, 11.4, 12.0], "optB88-vdW": [6.9, 8.7, 9.9, 10.7], "HSE06-D3(BJ)": [5.3, 7.4, 8.8, 9.8], "ωB97M-V": [6.5, 8.4, 9.6, 10.5], "spread": [3.8, 3.1, 2.6, 2.2]}}, "log10_share_of_sites_taken_if_it_did_not_react": {"r²SCAN+rVV10": [-3.2, -5.0, -6.1, -6.9], "rev-vdW-DF2": [-4.8, -6.2, -7.2, -7.8], "optB88-vdW": [-2.6, -4.4, -5.7, -6.5], "HSE06-D3(BJ)": [-1.0, -3.2, -4.6, -5.6], "ωB97M-V": [-2.2, -4.1, -5.4, -6.3], "spread": [3.8, 3.0, 2.6, 2.2]}}, "reactions": [{"equation": "EtI → I* + C₂H₅*", "note": "By r²SCAN+rVV10 at 450 °C its product mostly falls back, so its rate rests on the assumed further step, and would be higher if that is quicker.", "vibrations": "calculated and estimated", "over_its_transition_state_from_the_bound_molecule": {"log10_prefactor_per_second_at_250_C": 12.8, "arrhenius_activation_energy_eV_at_250_C": {"r²SCAN+rVV10": 1.06, "rev-vdW-DF2": 1.1, "optB88-vdW": 1.11, "HSE06-D3(BJ)": 1.27, "ωB97M-V": 1.32}, "log10_rate_constant_per_second": {"r²SCAN+rVV10": [0.2, 2.6, 4.2, 5.4], "rev-vdW-DF2": [-0.2, 2.3, 4.0, 5.2], "optB88-vdW": [-0.3, 2.2, 3.9, 5.1], "HSE06-D3(BJ)": [-2.2, 0.6, 2.6, 4.0], "ωB97M-V": [-2.9, 0.1, 2.2, 3.6], "spread": [3.1, 2.5, 2.0, 1.8]}}, "log10_reverse_rate_constant_per_second": {"r²SCAN+rVV10": [-6.7, -2.8, -0.2, 1.6], "rev-vdW-DF2": [-5.4, -1.8, 0.6, 2.4], "optB88-vdW": [-4.9, -1.4, 1.0, 2.7], "HSE06-D3(BJ)": [-9.3, -5.0, -2.0, 0.1], "ωB97M-V": [-9.3, -5.0, -2.0, 0.1], "spread": [4.4, 3.6, 3.0, 2.6]}, "log10_rate_of_first_reaching_its_product_per_site_per_second": {"r²SCAN+rVV10": [-3.0, -2.4, -1.9, -1.5], "rev-vdW-DF2": [-5.0, -3.9, -3.2, -2.6], "optB88-vdW": [-2.9, -2.2, -1.8, -1.4], "HSE06-D3(BJ)": [-3.3, -2.5, -2.0, -1.6], "ωB97M-V": [-5.1, -4.0, -3.2, -2.7], "spread": [2.2, 1.8, 1.4, 1.3]}, "log10_rate_per_site_per_second_if_it_were_the_only_reaction": {"r²SCAN+rVV10": [-3.0, -2.4, -2.1, -3.1], "rev-vdW-DF2": [-5.0, -4.0, -3.9, -5.0], "optB88-vdW": [-2.9, -2.3, -2.8, -4.1], "HSE06-D3(BJ)": [-3.3, -2.5, -2.0, -2.0], "ωB97M-V": [-5.1, -4.0, -3.2, -3.0], "spread": [2.2, 1.7, 1.9, 3.0]}}, {"equation": "O–H* + EtI → O–C₂H₅* + HI", "vibrations": "calculated", "over_its_transition_state_from_the_bound_molecule": {"log10_prefactor_per_second_at_250_C": 12.0, "arrhenius_activation_energy_eV_at_250_C": {"r²SCAN+rVV10": 1.05, "rev-vdW-DF2": 1.11, "optB88-vdW": 1.08, "HSE06-D3(BJ)": 1.27, "ωB97M-V": 1.27}, "log10_rate_constant_per_second": {"r²SCAN+rVV10": [-0.5, 1.9, 3.5, 4.7], "rev-vdW-DF2": [-1.2, 1.3, 3.1, 4.3], "optB88-vdW": [-0.9, 1.6, 3.2, 4.5], "HSE06-D3(BJ)": [-3.1, -0.2, 1.8, 3.2], "ωB97M-V": [-3.1, -0.2, 1.8, 3.2], "spread": [2.6, 2.1, 1.7, 1.5]}}, "log10_reverse_rate_constant_per_second": {"r²SCAN+rVV10": [6.5, 7.6, 8.3, 8.9], "rev-vdW-DF2": [5.0, 6.3, 7.3, 8.0], "optB88-vdW": [6.1, 7.3, 8.1, 8.7], "HSE06-D3(BJ)": [4.7, 6.2, 7.1, 7.9], "ωB97M-V": [5.5, 6.8, 7.7, 8.3], "spread": [1.8, 1.4, 1.2, 1.0]}, "desorption_of_its_by_product": {"log10_prefactor_per_second_at_250_C": 15.1, "arrhenius_activation_energy_eV_at_250_C": {"r²SCAN+rVV10": 0.39, "rev-vdW-DF2": 0.33, "optB88-vdW": 0.41, "HSE06-D3(BJ)": 0.51, "ωB97M-V": 0.33}, "log10_rate_constant_per_second": {"r²SCAN+rVV10": [10.5, 11.4, 12.0, 12.4], "rev-vdW-DF2": [11.2, 11.9, 12.4, 12.8], "optB88-vdW": [10.3, 11.2, 11.8, 12.3], "HSE06-D3(BJ)": [9.1, 10.2, 11.0, 11.6], "ωB97M-V": [11.2, 12.0, 12.5, 12.8], "spread": [2.1, 1.8, 1.5, 1.2]}}, "log10_chance_that_a_colliding_molecule_reacts_before_it_leaves": {"r²SCAN+rVV10": [-8.1, -7.4, -6.8, -6.4], "rev-vdW-DF2": [-10.3, -9.1, -8.3, -7.7], "optB88-vdW": [-7.8, -7.1, -6.6, -6.3], "HSE06-D3(BJ)": [-8.4, -7.6, -7.1, -6.6], "ωB97M-V": [-9.6, -8.6, -7.9, -7.3], "spread": [2.5, 2.0, 1.7, 1.4]}, "log10_rate_per_site_per_second_if_it_were_the_only_reaction": {"r²SCAN+rVV10": [-3.8, -3.1, -2.6, -2.3], "rev-vdW-DF2": [-5.9, -4.9, -4.1, -3.5], "optB88-vdW": [-3.5, -2.9, -2.4, -2.1], "HSE06-D3(BJ)": [-4.1, -3.4, -2.8, -2.4], "ωB97M-V": [-5.3, -4.3, -3.7, -3.1], "spread": [2.4, 2.0, 1.7, 1.4]}}]}, "run_times": ["placing of the adsorbate's starts, by geometry alone: 3 s on 4 vCPUs (Intel Xeon).", "relaxations with a learned potential, and not DFT, 2 runs (113 atoms): 2 to 26 s each on one shared H100.", "anneals by molecular dynamics, and relaxations with a learned potential, and not DFT, 3 runs (111 to 113 atoms): 19 to 81 s each on one shared H100.", "search for poses with the learned potential PET-MAD-S 1.6.0 and D3 (113 atoms): 1,000 s on 16 vCPUs (AMD EPYC).", "r²SCAN+rVV10 relaxation, with the learned potential PET-MAD choosing the steps, 14 runs (105 to 113 atoms): 46 to 212 s each on 16 vCPUs (AMD EPYC, Intel Xeon).", "r²SCAN+rVV10 single point, with a search for lower electronic states, 20 runs (105 to 113 atoms): 84 to 713 s each on 16 vCPUs (AMD EPYC, Intel Xeon).", "r²SCAN+rVV10 relaxation of a molecule in the DFT code, with the learned potential PET-MAD choosing the steps, 2 runs (2 to 8 atoms): 19 to 20 s each on 8 vCPUs (AMD EPYC, Intel Xeon).", "r²SCAN+rVV10 single point of a molecule in the DFT code, with a search for lower electronic states, 2 runs (2 to 8 atoms): 14 to 20 s each on 8 vCPUs (AMD EPYC).", "search for the step's paths with the learned potential PET-MAD and D3(BJ), 2 runs (113 atoms): 1,996 to 4,134 s each on 32 vCPUs (AMD EPYC, Intel Xeon).", "first guesses at the step's saddles with the learned potential PET-MAD and D3(BJ), 2 runs (113 atoms): 386 to 427 s each on 16 vCPUs (AMD EPYC).", "searches for saddles and their ends with a learned potential, and not DFT, 6 runs (113 atoms): 23 to 457 s each on one shared H100.", "turning groups about their bonds, with no energies, 2 runs: 2 s each on 4 vCPUs (AMD EPYC).", "checks of the proposed structures with the learned potential PET-MAD and D3(BJ), 2 runs (113 atoms): 157 to 497 s each on 8 vCPUs (AMD EPYC, Intel Xeon).", "r²SCAN+rVV10 search for saddles and their ends in the DFT code, with the learned potential PET-MAD choosing the steps, 2 runs (113 atoms): 897 to 1,131 s each on 32 vCPUs (AMD EPYC).", "rev-vdW-DF2 single point of a molecule in the DFT code, with a search for lower electronic states, 2 runs (2 to 8 atoms): 15 to 22 s each on 8 vCPUs (AMD EPYC, Intel Xeon).", "optB88-vdW single point of a molecule in the DFT code, with a search for lower electronic states, 2 runs (2 to 8 atoms): 11 to 24 s each on 8 vCPUs (AMD EPYC, Intel Xeon).", "HSE06-D3(BJ) single point of a molecule in the DFT code, with a search for lower electronic states, 2 runs (2 to 8 atoms): 24 to 30 s each on 8 vCPUs (Intel Xeon).", "ωB97M-V single point of a molecule in the DFT code, with a search for lower electronic states, 2 runs (2 to 8 atoms): 38 to 49 s each on 8 vCPUs (AMD EPYC).", "rev-vdW-DF2 single point, with a search for lower electronic states, 2 runs (105 to 113 atoms): 45 to 185 s each on 16 vCPUs (AMD EPYC, Intel Xeon).", "optB88-vdW single point, with a search for lower electronic states, 2 runs (105 to 113 atoms): 53 to 184 s each on 16 vCPUs (AMD EPYC, Intel Xeon).", "HSE06-D3(BJ) single point, with a search for lower electronic states (105 atoms): 22 s on one H200.", "ωB97M-V single point, with a search for lower electronic states (105 atoms): 43 s on one H200.", "rev-vdW-DF2 single points on 3 structures in the DFT code, with a search for lower electronic states (113 atoms): 210 s on 16 vCPUs (AMD EPYC).", "optB88-vdW single points on 3 structures in the DFT code, with a search for lower electronic states (113 atoms): 207 s on 16 vCPUs (AMD EPYC).", "HSE06-D3(BJ) single points on 3 structures in the DFT code, with a search for lower electronic states (113 atoms): 65 s on one H100.", "ωB97M-V single points on 3 structures in the DFT code, with a search for lower electronic states (113 atoms): 135 s on one H100.", "rev-vdW-DF2 single points on 7 structures in the DFT code, with a search for lower electronic states (113 atoms): 437 s on 16 vCPUs (AMD EPYC).", "optB88-vdW single points on 7 structures in the DFT code, with a search for lower electronic states (113 atoms): 505 s on 16 vCPUs (AMD EPYC).", "HSE06-D3(BJ) single points on 7 structures in the DFT code, with a search for lower electronic states (113 atoms): 154 s on one H100.", "ωB97M-V single points on 7 structures in the DFT code, with a search for lower electronic states (113 atoms): 333 s on one H100.", "r²SCAN+rVV10 force constants by finite differences in the DFT code, 13 runs (105 to 113 atoms): 181 to 1,968 s each on 16 vCPUs (AMD EPYC, Intel Xeon).", "r²SCAN+rVV10 force constants by finite differences in the DFT code, 2 runs (2 to 8 atoms): 71 to 390 s each on 8 vCPUs (Intel Xeon).", "HSE06-D3(BJ) single point, with a search for lower electronic states (113 atoms): 26 s on one H100.", "ωB97M-V single point, with a search for lower electronic states (113 atoms): 54 s on one H100."]}